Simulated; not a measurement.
{"formula": "TiSb3S8", "space_group": "R-3m", "property": "Bader charges", "method": {"name": "r²SCAN+rVV10, with Bader's analysis of the density", "program": "our DFT code", "known_error": "In our tests on over 100 crystals, our DFT code's and VASP's mean charges of an element differed by 0.01 e in the median, and by about 0.3 e at most, in perchlorates, where our DFT code's match a calculation with all the electrons."}, "notes": ["Sites are numbered by element in the order of the structure's list, and are given only where an element's atoms differ by 0.05 e or more.", "A Bader charge is not an oxidation state: in a salt it's usually smaller, and in an alloy it also counts how the atoms share the space.", "Our own script averages the atoms' charges, and gives any maximum of the density on a bond between two like atoms of a non-metal or metalloid to those atoms.", "Electrons between the atoms, as in an electride, count as an atom's unless the density has a maximum there.", "The values leave out spin–orbit coupling."], "values": {"mean_charges_e": {"Ti": 1.83, "Sb": 1.5, "S": -0.79}, "charges_of_unlike_sites_e": {"S1": -0.73, "S2": -0.81}, "mean_basin_volumes_Å3": {"Ti": 9.1, "Sb": 16.7, "S": 26.9}}, "structure": {"cell": {"a": 7.314, "c": 17.761}, "sites": [["Ti", "3a", 0, 0, 0], ["Sb", "9e", 0.5, 0, 0], ["S", "6c", 0, 0, 0.2459], ["S", "18h", 0.1576, 0.8424, 0.0801]], "relaxed_in": "r²SCAN+rVV10", "starting_structure": "a calculated one from the Alexandria database"}, "ground_state": {"method": "r²SCAN+rVV10", "program": "our DFT code", "energy_above_hull_meV_per_atom": 61, "magnetic_order": "none"}, "notes_on_the_results": {"notes": ["The remaining notes are on the crystal's structure and ground state.", "The crystal's relaxation began in space group C2/m with 12 atoms in the primitive cell, and ended within 0.03 Å of the higher symmetry of space group R-3m."]}, "run_times": {"this_property": ["Our DFT code, r²SCAN+rVV10 single point with Bader charges (12 atoms, 7×7×7 k-mesh): 10 s on 16 vCPUs (AMD EPYC)."]}}